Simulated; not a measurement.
{"formula": "Pr2MgGe2", "space_group": "P4/mbm", "property": "Bader charges", "method": {"name": "r²SCAN, with Bader's analysis of the density", "program": "our DFT code", "known_error": "In our tests on ten compounds of lanthanides with 4f in the core, our DFT code's charge on the lanthanide was 0.03 to 0.08 e higher than VASP's, and no other element's differed by more."}, "notes": ["A Bader charge is not an oxidation state: in a salt it's usually smaller, and in an alloy it also counts how the atoms share the space.", "Our own script averages the atoms' charges, and gives any maximum of the density on a bond between two like atoms of a non-metal or metalloid to those atoms.", "Electrons between the atoms, as in an electride, count as an atom's unless the density has a maximum there.", "The remaining notes are on the crystal's structure and ground state.", "Pr is calculated as trivalent, with its 4f electrons held in the core, so their moment and levels are left out. Its PAW file is pslibrary's, regenerated with an added f projector that was set by agreement with VASP."], "structure": {"cell": {"a": 7.517, "c": 4.433}, "sites": [["Pr", "4g", 0.1793, 0.6793, 0], ["Mg", "2b", 0, 0, 0.5], ["Ge", "4h", 0.3809, 0.8809, 0.5]], "relaxed_in": "r²SCAN", "starting_structure": "a measured one from the Crystallography Open Database"}, "values": {"mean_charges_e": {"Pr": 1.3, "Mg": 0.88, "Ge": -1.74}, "mean_basin_volumes_Å3": {"Pr": 23.5, "Mg": 14.8, "Ge": 31.7}}, "ground_state": {"method": "r²SCAN", "program": "our DFT code", "energy_above_hull_meV_per_atom": 0, "magnetic_order_without_4f_moments": "none"}, "run_times": {"this_property": ["Our DFT code, r²SCAN single point with Bader charges (10 atoms, 350 k-points): 30 s on 4 vCPUs (AMD EPYC)."]}}